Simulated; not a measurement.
{"formula": "ScAlO3", "space_group": "Pnma", "property": "relaxed structure and ground state", "method": {"name": "r²SCAN+rVV10", "program": "dft", "in_general": "The crystal is relaxed with density functional theory in a plane-wave PAW code, using r²SCAN+rVV10, with spin. That is r²SCAN, a meta-GGA functional, with the nonlocal rVV10 term for dispersion forces. DFT starts from a learned potential's guess (PET-MAD or PET-OMat) where that lies near the starting structure, and from the starting structure too where the guess goes far. A few collinear magnetic orders are tried wherever a moment survives, and the relaxation keeps the starting symmetry unless such an order lowers it. All this is at 0 K, for perfectly ordered crystals, without zero-point energy, spin–orbit coupling or a Hubbard U."}, "values": {"volume_Å3_per_atom": 9.22, "density_g_per_cm3": 4.32, "formation_energy_eV_per_atom": -3.639, "cohesive_energy_eV_per_atom": 6.94, "band_gap_eV": 5.19, "least_direct_gap_eV": 5.38, "magnetic_order": "none"}, "structure": {"cell": {"a": 5.217, "b": 7.19, "c": 4.918}, "sites": [["Sc", "4c", 0.07, 0.25, 0.4784], ["Al", "4a", 0, 0, 0], ["O", "4c", 0.4559, 0.25, 0.6206], ["O", "8d", 0.1945, 0.5615, 0.691]], "relaxed_in": "r²SCAN+rVV10", "starting_structure": "a measured one from the Crystallography Open Database", "before_relaxation": {"space_group": "Pnma", "cell": {"a": 5.231, "b": 7.2, "c": 4.936}, "sites": [["Sc", "4c", 0.0701, 0.25, 0.4794], ["Al", "4a", 0, 0, 0], ["O", "4c", 0.455, 0.25, 0.6201], ["O", "8d", 0.1941, 0.5611, 0.6909]]}}, "measured": ["Measured at 293 K: a = 5.231 Å, b = 7.200 Å and c = 4.936 Å (Yamanaka et al., Journal of Mineralogical and Petrological Sciences 95, 182, 2000; COD 1544886). The relaxed volume is 0.8% smaller. In the measured cell, the relaxed fractional coordinates put every atom within 0.01 Å of its measured place."], "notes_on_the_results": {"notes": ["Relaxed ScAlO₃: space group Pnma, 20 atoms in the primitive cell, 9.22 Å³ per atom, 4.32 g/cm³", "Neighbours: Sc has 8 O at 2.06 to 2.56 Å [1 more O at 3.01 Å]. Al has 6 O (2 at 1.88, 2 at 1.90 and 2 at 1.91 Å) [AlO₆ octahedron]. O1 has 2 Al at 1.91 Å and 2 Sc at 2.06 and 2.13 Å. O2 has 2 Al at 1.88 and 1.90 Å (143° apart) and 3 Sc (1 at 2.11, 1 at 2.31 and 1 at 2.56 Å). The shortest Sc–Al distance is 2.88 Å, Sc–Sc 3.44 Å and Al–Al 3.58 Å.", "Formation energy: −3.639 eV per atom, from hcp Sc (space group P6_3/mmc, ferromagnetic in r²SCAN+rVV10, unlike the real metal; the moments lower it by about 40 meV per atom), fcc Al (space group Fm-3m) and O₂ molecules.", "Magnetism: no moments survive from a start with parallel spins.", "Band gap (r²SCAN+rVV10): 5.19 eV, indirect, from Γ to a point near k = (0, 0, 0.43). The least direct gap is 5.38 eV, at Γ. Here k is in the reciprocal axes of the conventional cell."]}, "run_times": {"this_calculation": ["r²SCAN+rVV10 single point (20 atoms, 72 k-points, spin-polarised): 31 s on 4 vCPUs (AMD EPYC).", "r²SCAN+rVV10 single point (20 atoms, 216 k-points): 5 s on 16 vCPUs (AMD EPYC).", "r²SCAN+rVV10 relaxation (20 atoms, 72 k-points, 6 steps): 15 s on 16 vCPUs (AMD EPYC).", "r²SCAN+rVV10 single point with band energies, 2 runs (20 atoms, 72 k-points): 4 s (bands at 30 k-points) and 6 s (bands at 90 k-points) on 16 vCPUs (AMD EPYC).", "Together these used 10 vCPU-minutes."]}}